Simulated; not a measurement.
{"formula": "Sc3Pd4P4", "space_group": "Immm", "property": "electric field gradients and quadrupole couplings", "method": {"name": "r²SCAN", "program": "dft", "known_error": "In our tests on 74 crystals, 83 quadrupole couplings of various elements lay typically 10% from the measured ones, and within 25% four times in five, though small ones can be far off."}, "notes": ["The gradients are for atoms at rest. Vzz is the tensor's principal value of largest size. A coupling is the size of eQVzz/h, for the isotope's tabulated quadrupole moment Q (Stone, IAEA, INDC(NDS)-0833, 2021). A site's number counts its element's sites in the structure's order."], "caution": "Some of these results are doubtful; see the notes after them.", "values": {"sites": {"Sc1": {"Vzz_1e21_V_per_m2": -3.22, "asymmetry": 0.54, "Vzz_axis": "along c (towards a neighbouring P)", "isotope": "45Sc", "quadrupole_coupling_size_MHz": 17.1, "highest_NQR_line_MHz": 3.55}, "Sc2": {"Vzz_1e21_V_per_m2": 0.95, "asymmetry": 0.39, "Vzz_axis": "along b", "isotope": "45Sc", "quadrupole_coupling_size_MHz": 5.06, "highest_NQR_line_MHz": 1.07}, "Pd": {"Vzz_1e21_V_per_m2": null}, "P1": {"Vzz_1e21_V_per_m2": 7.29, "asymmetry": 0.0}, "P2": {"Vzz_1e21_V_per_m2": 4.36, "asymmetry": 0.91}}}, "structure": {"cell": {"a": 3.901, "b": 6.839, "c": 12.954}, "sites": [["Sc", "2a", 0, 0, 0], ["Sc", "4j", 0.5, 0, 0.3753], ["Pd", "8l", 0, 0.2981, 0.331], ["P", "4h", 0, 0.1796, 0.5], ["P", "4i", 0, 0, 0.2166]], "relaxed_in": "r²SCAN", "starting_structure": "a calculated one from the Alexandria database"}, "ground_state": {"method": "r²SCAN", "program": "dft", "energy_above_hull_meV_per_atom": 93, "magnetic_order": "none"}, "notes_on_the_results": {"notes": ["In 10²¹ V/m², Vzz comes out as −2.75 (asymmetry 0.31) at Pd. That isn't given as a value, since it's what is left of large parts that cancel, on which our codes have disagreed.", "At P1 and P2, a coarser mesh of k-points may change the gradient by up to a quarter, or by 0.04 × 10²¹ V/m² where it is small.", "Where the asymmetry is near 1, Vzz's sign and axis say little."]}, "run_times": {"this_property": ["r²SCAN single point with electric field gradients (11 atoms, 1,080 k-points): 18 s on 16 vCPUs (Intel Xeon).", "r²SCAN single point with electric field gradients (11 atoms, 540 k-points): 34 s on 4 vCPUs (Intel Xeon).", "Together these used 7.1 vCPU-minutes."]}}